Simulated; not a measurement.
{"formula": "Sr2TiS8O28", "space_group": "P2_1/c", "property": "relaxed structure and formation energy", "method": {"name": "r²SCAN", "program": "dft", "known_error": "On oxides and halides in our tests, it missed measured formation enthalpies by 0.07 eV per atom and volumes by 1% on average. Its competing phases and elements may have used any of our builds. Put on one zero, their energies agreed within 0.13 meV per atom in nine of ten, but about one magnetic run in fifty ended in another state."}, "notes": ["A learned potential took the relaxation's first steps, and DFT finished it. No distortion of lower symmetry was looked for, except any that an order of spins or orbitals brings, so the crystal may be unstable against one.", "The hull is built from a list of measured and predicted phases of these elements, in the same method. Most of those were relaxed by a learned potential and then loosely by DFT, which in a few left the potential's cell as it was.", "In our tests the cohesive energies of 22 transition metals missed by 0.4 eV per atom on average, and a compound carries its elements' errors in proportion.", "A label such as S1 counts that element's sites, in the structure's order.", "Our list of phases has no other structure of this formula, so none was compared.", "The gap in r²SCAN is typically 20 to 30% too narrow, by our tests."], "structure": {"cell": {"a": 6.975, "b": 13.24, "c": 13.461, "beta": 113.69}, "sites": [["Sr", "4e", 0.354, 0.135, 0.6572], ["Ti", "2a", 0, 0, 0], ["S", "4e", 0.1129, 0.7264, 0.5909], ["S", "4e", 0.1857, 0.5267, 0.8951], ["S", "4e", 0.2775, 0.0864, 0.2357], ["S", "4e", 0.2919, 0.1535, 0.9383], ["O", "4e", 0.0234, 0.6925, 0.0168], ["O", "4e", 0.0367, 0.0409, 0.66], ["O", "4e", 0.0592, 0.193, 0.86], ["O", "4e", 0.0994, 0.0268, 0.1537], ["O", "4e", 0.1295, 0.6328, 0.5316], ["O", "4e", 0.2265, 0.0841, 0.339], ["O", "4e", 0.2607, 0.1909, 0.2058], ["O", "4e", 0.2467, 0.0617, 0.9916], ["O", "4e", 0.2616, 0.0046, 0.5063], ["O", "4e", 0.31, 0.6009, 0.8695], ["O", "4e", 0.2973, 0.7428, 0.6862], ["O", "4e", 0.3801, 0.126, 0.8634], ["O", "4e", 0.3933, 0.2298, 0.0169], ["O", "4e", 0.4726, 0.0368, 0.2568]], "relaxed_in": "r²SCAN", "before_relaxation": {"source": "a guess, made by putting other elements into another crystal's structure, and relaxing or resizing it with learned potentials", "space_group": "P2_1/c", "cell": {"a": 6.955, "b": 13.055, "c": 13.329, "beta": 114.1}, "sites": [["Sr", "4e", 0.3587, 0.1349, 0.6597], ["Ti", "2a", 0, 0, 0], ["S", "4e", 0.1198, 0.7271, 0.591], ["S", "4e", 0.185, 0.5277, 0.8968], ["S", "4e", 0.27, 0.0866, 0.2349], ["S", "4e", 0.2898, 0.1549, 0.9393], ["O", "4e", 0.0271, 0.691, 0.0159], ["O", "4e", 0.0402, 0.0391, 0.6588], ["O", "4e", 0.052, 0.192, 0.8593], ["O", "4e", 0.0877, 0.0248, 0.1551], ["O", "4e", 0.1388, 0.6324, 0.5318], ["O", "4e", 0.2296, 0.085, 0.3422], ["O", "4e", 0.2482, 0.1922, 0.2024], ["O", "4e", 0.2504, 0.0655, 0.9997], ["O", "4e", 0.2662, 0.002, 0.5099], ["O", "4e", 0.3041, 0.6038, 0.8683], ["O", "4e", 0.306, 0.7443, 0.6874], ["O", "4e", 0.3735, 0.1221, 0.8634], ["O", "4e", 0.3932, 0.2357, 0.0137], ["O", "4e", 0.4656, 0.037, 0.2531]]}}, "values": {"formation_energy_eV_per_atom": -1.78, "energy_above_hull_meV_per_atom": 0, "cohesive_energy_eV_per_atom": 4.64, "band_gap_eV": 2.25, "gap_is_direct": true, "least_direct_gap_eV": 2.25, "density_g_per_cm3": 2.71, "volume_Å3_per_atom": 14.59, "magnetic_order": "none", "dimensions_of_bonding": 3, "is_polar": false, "nearest_neighbours_Å": {"S–O": 1.42, "Ti–O": 1.93, "Sr–O": 2.54}, "neighbours": {"Sr": "9 O at 2.54 to 2.88 Å", "Ti": "6 O (2 at 1.93, 2 at 1.94 and 2 at 1.95 Å) [TiO₆ octahedron]", "S1, S3 and S4": "4 O at 1.42 to 1.65 Å", "S2": "4 O (1 at 1.43, 2 at 1.44 and 1 at 1.73 Å)", "O1, O2, O7, O9, O10, O12, O13 and O14": "1 S at 1.42 to 1.44 Å and 1 Sr at 2.54 to 2.83 Å", "O3 and O6": "2 S at 1.57 to 1.73 Å (122 to 123° apart)", "O4, O5 and O8": "1 S at 1.50 to 1.51 Å and 1 Ti at 1.93 to 1.95 Å (S–O–Ti 136 to 137°)", "O11": "1 S at 1.42 Å and 1 Sr at 2.88 Å"}, "lowest_mixture_of_other_formulas": [{"formula": "SrS3O10", "space_group": "P2_1/c", "share_of_atoms": 0.718, "formation_energy_eV_per_atom": -1.731, "structure_is_by_analogy": true}, {"formula": "Ti(SO4)2", "space_group": "P-3", "share_of_atoms": 0.282, "formation_energy_eV_per_atom": -1.873, "structure_is_from": "our own calculations"}], "energy_above_that_mixture_meV_per_atom": -9}, "notes_on_the_results": {"notes": ["Through its 9 O, Sr shares corners with 9 S. Through its 6 O, Ti shares corners with 6 S. Through their 4 O, S1, S3 and S4 each share corners with 2 Sr, 1 Ti and 1 S (S–O–S 122 to 123°). Through its 4 O, S2 shares corners with 3 Sr and 1 S (S–O–S 123°).", "The formation energy is relative to fcc Sr (ferromagnetic in r²SCAN, unlike the real metal; the moments lower that metal by about 8 meV per Sr atom), ω-Ti (lower in r²SCAN than its usual form), orthorhombic S₈ and O₂ molecules.", "The relaxed crystal is itself among the listed phases, one built by analogy with a form of Sr₂GeS₈O₂₈.", "No moments survive from a start with parallel spins.", "The band gap is direct, at Γ."]}, "run_times": {"relaxation_and_ground_state": ["The learned potential PET-MAD, first guess at the structure, which DFT may not use (78 atoms): 36 s on 4 vCPUs (AMD EPYC).", "r²SCAN single point, 2 runs (78 atoms): 25 s (12 k-points, spin-polarised) and 38 s (45 k-points) on 16 vCPUs (AMD EPYC).", "r²SCAN relaxation (78 atoms, 12 k-points, 8 steps): 41 s on 16 vCPUs (AMD EPYC).", "r²SCAN single point with band energies, 2 runs (78 atoms, 12 k-points): 26 s (bands at 17 k-points) and 69 s (bands at 57 k-points) on 16 vCPUs.", "Together these used 55 vCPU-minutes."]}}